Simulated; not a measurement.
{"formula": "BaCaCoO4", "space_group": "P2_1/m", "property": "magnetic ground state among collinear orders", "method": {"name": "r²SCAN+U (U = 2.3 eV on Co)", "program": "dft", "known_error": "On oxides and halides with a U in our tests, it told rightly whether a magnet has a net moment or is an antiferromagnet in 158 of 184, missed measured ordered moments by 0.3 μB on average, and gave an order to 10 of 11 that really have none. Its competing phases and elements may have used one too. Put on one zero, their energies agreed within 0.13 meV per atom in nine of ten, but about one magnetic run in fifty ended in another state."}, "notes": ["The moments are spins alone, and a site's is that within a sphere whose radius is about 0.4 of its atom's shortest bond.", "A label such as O1 counts that element's sites, in the structure's order.", "In our tests on oxides, the gap in r²SCAN with a U missed measured ones by 0.5 eV on average, and was about as often too wide as too narrow."], "caution": "Some of these results are doubtful; see the notes after them.", "structure": {"cell": {"a": 5.673, "b": 5.771, "c": 7.158, "beta": 108.22}, "sites": [["Ba", "2e", 0.2196, 0.25, 0.4317], ["Ca", "2e", 0.3014, 0.25, 0.9589], ["Co", "2e", 0.7483, 0.25, 0.8246], ["O", "2e", 0.9388, 0.25, 0.6661], ["O", "2e", 0.9458, 0.25, 0.0687], ["O", "4f", 0.4675, 0.5115, 0.219]], "relaxed_in": "r²SCAN+U (U = 2.3 eV on Co)", "starting_structure": "a calculated one from the Alexandria database"}, "values": {"magnetic_order": "antiferromagnetic", "kind_of_order_is_decided_in_this_method": true, "net_moment_μB_per_formula_unit": 0.0, "site_moments_μB": {"Co": [2.92, -2.92], "O1": [0.36, -0.36], "O2": [0.43, -0.43], "O3": [0.35, -0.35]}, "list_of_orders": [{"order": "the ground state's order (spins opposed in half of the Co–Co pairs at 4.28 Å, half at 5.19 Å, all at 5.67 Å and none at 7.16 Å)", "energy_meV_per_magnetic_atom": -9.6}, {"order": "spins opposed in half of the Co–Co pairs at 4.28 Å, half at 5.19 Å, all at 5.67 Å and all at 7.16 Å", "energy_meV_per_magnetic_atom": -9.5}, {"order": "spins opposed in half of the Co–Co pairs at 4.28 Å, half at 5.19 Å, none at 5.67 Å and all at 7.16 Å", "energy_meV_per_magnetic_atom": -7.8}, {"order": "spins opposed in half of the Co–Co pairs at 4.28 Å, half at 5.19 Å, none at 5.67 Å and none at 7.16 Å", "energy_meV_per_magnetic_atom": -7.3}, {"order": "parallel spins", "energy_meV_per_magnetic_atom": 0}, {"order": "spins opposed in all of the Co–Co pairs at 4.28 Å, none at 5.19 Å, all at 5.67 Å and none at 7.16 Å", "energy_meV_per_magnetic_atom": 2.1}]}, "ground_state": {"method": "r²SCAN+U", "program": "dft", "energy_above_hull_meV_per_atom": 99}, "notes_on_the_results": {"notes": ["By their coarse meshes of k-points, the list's energies can be several meV off.", "Spins are opposed in half of the Co–Co pairs at 4.28 Å and in half at 5.19 Å. The spins form alternating (110) layers, 3.9 Å apart.", "This is the lowest state found from 13 collinear starts. The list's distances and energies, per Co, are from rougher runs with fewer k-points, on the structure relaxed from parallel spins. With the full k-points, and relaxed only where that promised a gain, this state lies 9.5 meV per Co below parallel spins. Relaxing this order promised next to no gain, so its structure is the one to which the parallel start relaxed. The list leaves out further states, from −4.5 up."]}}